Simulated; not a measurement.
{"material": "amorphous SiO₂/largely crystalline HfO₂ with an oxide layer of 75% Tc and 25% Nb", "family": "dipole layers between amorphous silica and largely crystalline hafnia", "design": {"dopant": "Nb", "codopant": "Tc", "share": 75}, "added_cations_1e14_per_cm2": {"Nb": 1.81, "Tc": 5.44}, "method": "Learned potentials made this structure. NEP89 quenched the two films, and PET-MAD relaxed them, and then, with every mass set to 25 u, melted the middle of the stack at 5000 K, held it at 3200 K for 4.5 ps, cooled it to 1400 K in 9 ps and then to 100 K, and relaxed it. r²SCAN at 500 eV (PAW, Γ point, dipole correction) then relaxed it for up to 12 steps, towards 0.12 eV/Å. Atoms tagged 0 stayed where the potentials put them, and those tagged 2 moved as one body. The undoped stacks' and crystalline oxides' values were calculated beforehand in the DFT code, with the same PAW files. A threshold shift is the vacuum step of a blank, which is the same stack with a layer of HfO₂, less this stack's. In trials with Tc alone, no chain of bonds joined the silica to the hafnia in 8 of 11 cells. The shift of such a cell is that of two separate faces with the oxide between them, and not of a bonded gate stack.", "check_against_measurements": "This method missed its check: for six elements, differences between mean shifts were 0.32 V off, where 0.25 was allowed and predicting no change gives 0.44. That supports a large change's direction, and not its size. The other quantities are unchecked. No measured shift was compared for Nb. No measured shift was compared for Tc.", "limits": "There is no silicon channel, gate metal or fixed charge, and the layer was put at the interface by hand. The potentials have no explicit long-range electrostatics. PET-MAD's energies favour large dipoles more than r²SCAN's do, so it probably exaggerates differences between layers. The slab's free faces can set its gap. The melt's height is fixed by an assumed volume for each oxide, which the added thickness mostly repeats.", "note": "This is one small glass. Its step scatters from glass to glass by 0.6 to 1.2 V, depending on the layer, so only the mean of many is a prediction. A state's shares are as the DFT code divides it among the atoms, and another division would give other shares.", "zero_of_the_shifts": "The blank only adds HfO₂ to HfO₂, which should shift nothing, yet its vacuum step lies 0.26 ± 0.05 V from that of the stack with no layer, for an unknown cause. So the zero of these shifts is unsure by about that much, and those from the blank were mostly more negative than the measured ones.", "r2SCAN": {"vacuum_step_hafnia_less_silica_eV": -0.576, "slab_gap_eV": 1.137, "highest_filled_state_shares": {"O": 0.93, "Si": 0.0, "Hf": 0.06, "Tc": 0.0, "Nb": 0.0}, "lowest_empty_state_shares": {"O": 0.47, "Si": 0.02, "Hf": 0.01, "Tc": 0.51, "Nb": 0.0}, "threshold_shift_V": -0.968, "largest_force_left_eV_per_angstrom": 0.089, "dopants": {"Nb": {"effective_coordination_number": 3.91, "oxygen_bond_angstrom": 1.855, "share_of_its_oxygens_on_Si": 0.56, "share_of_its_oxygens_on_Hf": 0.33}, "Tc": {"effective_coordination_number": 4.05, "oxygen_bond_angstrom": 1.736, "share_of_its_oxygens_on_Si": 0.26, "share_of_its_oxygens_on_Hf": 0.3}}, "Si_O_Si_bridges": 40, "oxygens_on_one_Si": 16, "O_O_bonds": 0}, "structure_from_the_learned_potentials": {"cell_angstrom": [10.5, 10.5, 32.0], "elements": "O Si Si Si O O O Si O O O O O O O Si O O Si Si O O Si O O Si O O Si O Si O Si O Si O O O Si O O O O O Si Si O O O Si O O O O Si O O Si O O O O O Si O Si O Si Si Si O O O O O Hf O Hf O O Hf Hf Hf Hf Hf O O O Hf O O O O Hf O Hf O O O O O O O O O O O O O Hf O Hf Hf O Hf Hf O O O O Hf Hf O O O Hf O O Hf O Hf Hf Hf O O O Hf O O O O Hf O O O Tc O O O Tc O O Nb O Tc Tc O O Nb O O O O O O O O O Tc O Tc O O O O O O O", "tags": "1110101001101010110001001000111010000111111011110110101010000101001110101111211111112121212222212212122212221221222111112111222111222211221221211111111111111111111111111111111111", "positions_angstrom": [[2.39, 10.294, 13.205], [7.491, 8.837, 10.455], [2.622, 8.672, 13.284], [6.634, 8.382, 7.594], [5.806, 1.697, 17.835], [3.826, 2.789, 8.909], [7.065, 10.031, 11.424], [9.465, 2.589, 8.362], [0.504, 2.255, 7.898], [9.374, 8.074, 15.603], [0.905, 7.213, 10.756], [0.215, 10.23, 7.856], [6.978, 7.5, 11.201], [9.564, 5.928, 6.175], [6.459, 9.542, 14.04], [0.152, 10.073, 6.22], [1.83, 3.357, 10.553], [6.969, 2.748, 10.952], [8.408, 1.641, 5.926], [4.251, 2.934, 7.37], [5.741, 6.997, 7.596], [2.913, 8.046, 18.196], [5.97, 5.375, 7.517], [7.142, 5.053, 6.454], [6.868, 5.068, 11.665], [5.689, 0.572, 6.188], [8.088, 7.968, 7.051], [10.138, 7.206, 8.485], [0.622, 2.274, 10.727], [1.16, 8.044, 13.707], [6.236, 4.148, 10.485], [8.391, 1.663, 7.56], [3.271, 3.94, 10.062], [6.766, 9.087, 9.037], [2.854, 0.858, 6.233], [1.548, 0.157, 5.561], [4.211, 0.313, 5.518], [1.204, 0.892, 10.079], [9.966, 7.291, 10.053], [8.624, 6.568, 13.143], [5.995, 2.913, 13.424], [3.738, 8.515, 14.457], [2.916, 5.601, 10.03], [4.683, 4.481, 7.07], [3.256, 6.983, 19.34], [2.481, 0.815, 14.483], [3.39, 3.489, 13.098], [9.68, 2.556, 9.979], [3.076, 2.492, 6.308], [7.349, 2.642, 12.565], [9.089, 6.048, 10.62], [6.43, 4.784, 8.953], [9.12, 8.663, 10.339], [9.149, 4.119, 7.966], [7.907, 6.275, 11.716], [2.651, 0.53, 7.843], [0.193, 4.365, 14.433], [9.586, 7.378, 6.952], [9.504, 0.503, 5.527], [8.792, 3.213, 5.527], [6.974, 1.133, 5.337], [4.672, 4.019, 10.864], [6.045, 9.573, 6.682], [4.542, 2.849, 14.083], [5.433, 1.809, 7.224], [8.686, 4.574, 6.472], [0.238, 2.052, 12.252], [7.506, 10.142, 12.981], [2.314, 6.576, 11.234], [1.196, 0.878, 8.477], [7.765, 1.196, 13.11], [10.424, 8.464, 6.055], [8.29, 2.806, 22.788], [4.736, 6.176, 13.456], [2.181, 5.718, 19.094], [9.993, 7.419, 22.131], [10.077, 1.173, 24.848], [2.973, 3.754, 22.571], [4.86, 7.623, 22.969], [4.399, 9.87, 17.094], [4.556, 1.146, 21.331], [10.292, 3.898, 22.558], [6.709, 9.092, 22.533], [1.286, 1.342, 20.625], [6.577, 4.952, 26.236], [9.846, 8.175, 20.356], [4.828, 8.904, 26.601], [3.072, 2.48, 20.953], [4.828, 7.536, 25.131], [7.525, 2.77, 16.366], [3.072, 3.701, 24.651], [6.577, 6.419, 24.842], [10.08, 3.701, 24.654], [10.076, 4.95, 26.239], [3.075, 1.172, 24.845], [8.382, 1.555, 20.942], [4.824, 3.654, 26.601], [1.329, 8.9, 26.602], [6.07, 7.118, 16.195], [10.076, 6.42, 24.846], [4.748, 2.394, 23.026], [1.329, 3.653, 26.613], [1.326, 0.843, 26.663], [8.327, 0.847, 26.662], [2.461, 10.49, 21.601], [8.323, 6.098, 26.66], [6.584, 3.699, 24.653], [4.828, 0.845, 26.655], [6.891, 5.225, 18.191], [4.827, 2.286, 25.13], [6.584, 8.949, 24.648], [5.361, 8.887, 15.527], [1.326, 7.535, 25.128], [1.326, 6.097, 26.66], [8.327, 7.537, 25.128], [5.444, 6.477, 21.186], [4.874, 10.116, 22.517], [8.284, 7.826, 23.052], [3.194, 7.595, 20.843], [1.347, 2.429, 23.031], [10.077, 10.197, 26.234], [9.332, 9.366, 18.888], [10.041, 3.425, 17.208], [2.155, 0.492, 18.902], [3.078, 6.421, 24.846], [6.579, 10.2, 26.232], [10.079, 8.949, 24.647], [10.174, 2.596, 21.06], [6.397, 3.685, 22.458], [6.91, 5.182, 21.349], [1.326, 2.288, 25.137], [8.329, 2.29, 25.135], [3.076, 10.196, 26.232], [8.332, 3.655, 26.612], [7.906, 0.053, 22.076], [6.774, 9.722, 16.895], [3.076, 4.949, 26.237], [6.58, 1.171, 24.843], [9.224, 0.67, 17.411], [4.828, 6.097, 26.663], [8.33, 8.903, 26.604], [3.114, 8.785, 22.484], [3.076, 8.948, 24.646], [4.602, 4.888, 22.294], [6.513, 8.102, 20.882], [10.298, 2.841, 13.89], [2.192, 5.596, 12.536], [1.345, 7.836, 22.963], [6.323, 2.184, 21.022], [3.438, 5.242, 13.93], [7.441, 10.434, 19.247], [2.592, 5.99, 15.163], [9.763, 7.92, 13.946], [4.404, 4.074, 15.162], [8.763, 2.357, 17.436], [5.92, 0.094, 18.221], [0.482, 9.148, 17.783], [3.062, 7.916, 11.875], [2.22, 9.741, 17.602], [8.695, 3.474, 13.0], [10.017, 0.358, 20.106], [4.835, 10.41, 19.648], [2.108, 0.027, 15.858], [1.315, 2.933, 19.109], [1.481, 2.066, 14.388], [8.205, 7.656, 18.123], [9.515, 5.58, 21.974], [4.04, 1.375, 14.569], [7.434, 6.415, 17.161], [3.973, 3.554, 18.533], [2.392, 4.054, 18.359], [8.493, 5.624, 16.141], [1.503, 4.924, 22.2], [4.716, 6.328, 19.317], [9.505, 1.906, 15.026], [2.073, 4.044, 16.726], [8.194, 2.587, 19.076], [8.964, 9.422, 13.17]]}, "structure_after_r2SCAN": {"cell_angstrom": [10.5, 10.5, 32.0], "elements": "O Si Si Si O O O Si O O O O O O O Si O O Si Si O O Si O O Si O O Si O Si O Si O Si O O O Si O O O O O Si Si O O O Si O O O O Si O O Si O O O O O Si O Si O Si Si Si O O O O O Hf O Hf O O Hf Hf Hf Hf Hf O O O Hf O O O O Hf O Hf O O O O O O O O O O O O O Hf O Hf Hf O Hf Hf O O O O Hf Hf O O O Hf O O Hf O Hf Hf Hf O O O Hf O O O O Hf O O O Tc O O O Tc O O Nb O Tc Tc O O Nb O O O O O O O O O Tc O Tc O O O O O O O", "tags": "1110101001101010110001001000111010000111111011110110101010000101001110101111211111112121212222212212122212221221222111112111222111222211221221211111111111111111111111111111111111", "positions_angstrom": [[2.284, 10.294, 13.191], [7.478, 8.869, 10.462], [2.523, 8.673, 13.266], [6.634, 8.382, 7.594], [5.59, 1.524, 17.994], [3.826, 2.789, 8.909], [7.079, 10.103, 11.388], [9.465, 2.589, 8.362], [0.504, 2.255, 7.898], [9.224, 8.038, 15.591], [0.801, 7.081, 10.814], [0.215, 10.23, 7.856], [6.925, 7.567, 11.242], [9.564, 5.928, 6.175], [6.392, 9.633, 13.968], [0.152, 10.073, 6.22], [1.816, 3.324, 10.56], [6.99, 2.792, 10.962], [8.408, 1.641, 5.926], [4.251, 2.934, 7.37], [5.741, 6.997, 7.596], [2.785, 7.856, 18.109], [5.97, 5.375, 7.517], [7.142, 5.053, 6.454], [6.766, 5.118, 11.678], [5.689, 0.572, 6.188], [8.088, 7.968, 7.051], [10.138, 7.206, 8.485], [0.596, 2.254, 10.736], [1.094, 8.03, 13.743], [6.215, 4.162, 10.488], [8.391, 1.663, 7.56], [3.252, 3.913, 10.074], [6.766, 9.087, 9.037], [2.854, 0.858, 6.233], [1.548, 0.157, 5.561], [4.211, 0.313, 5.518], [1.182, 0.878, 10.081], [9.903, 7.253, 10.048], [8.582, 6.563, 13.113], [5.968, 2.842, 13.419], [3.668, 8.511, 14.395], [2.886, 5.572, 10.074], [4.683, 4.481, 7.07], [2.986, 6.71, 19.214], [2.394, 0.778, 14.496], [3.378, 3.467, 13.076], [9.664, 2.544, 9.973], [3.076, 2.492, 6.308], [7.347, 2.659, 12.572], [8.946, 6.045, 10.553], [6.43, 4.784, 8.953], [9.102, 8.646, 10.348], [9.149, 4.119, 7.966], [7.827, 6.304, 11.707], [2.651, 0.53, 7.843], [0.192, 4.4, 14.423], [9.586, 7.378, 6.952], [9.504, 0.503, 5.527], [8.792, 3.213, 5.527], [6.974, 1.133, 5.337], [4.658, 3.986, 10.858], [6.045, 9.573, 6.682], [4.5, 2.787, 14.054], [5.433, 1.809, 7.224], [8.686, 4.574, 6.472], [0.167, 2.065, 12.255], [7.499, 10.19, 12.955], [2.253, 6.531, 11.268], [1.196, 0.878, 8.477], [7.858, 1.231, 13.085], [10.424, 8.464, 6.055], [7.997, 2.427, 22.723], [4.664, 6.167, 13.488], [1.85, 5.508, 18.869], [9.713, 7.09, 22.047], [9.77, 0.745, 24.755], [2.704, 3.412, 22.509], [4.554, 7.221, 22.865], [4.288, 9.721, 17.048], [4.245, 0.759, 21.285], [9.972, 3.601, 22.483], [6.444, 8.702, 22.445], [1.035, 1.126, 20.723], [6.27, 4.524, 26.143], [9.646, 7.881, 20.271], [4.521, 8.476, 26.508], [2.842, 2.184, 20.866], [4.521, 7.108, 25.037], [7.325, 2.576, 16.402], [2.766, 3.274, 24.558], [6.27, 5.992, 24.749], [9.773, 3.274, 24.56], [9.769, 4.523, 26.146], [2.768, 0.745, 24.752], [8.114, 1.208, 20.913], [4.517, 3.227, 26.508], [1.022, 8.473, 26.509], [5.972, 7.094, 16.019], [9.769, 5.993, 24.753], [4.431, 2.001, 22.946], [1.022, 3.226, 26.52], [1.019, 0.416, 26.57], [8.02, 0.419, 26.569], [2.243, 10.175, 21.569], [8.016, 5.671, 26.567], [6.277, 3.272, 24.56], [4.521, 0.417, 26.562], [6.649, 5.14, 17.974], [4.52, 1.858, 25.036], [6.277, 8.521, 24.554], [5.298, 8.902, 15.431], [1.019, 7.108, 25.035], [1.019, 5.67, 26.567], [8.02, 7.11, 25.035], [5.161, 6.094, 21.099], [4.617, 9.72, 22.436], [7.979, 7.405, 22.958], [2.864, 7.287, 20.72], [1.053, 1.996, 22.848], [9.77, 9.77, 26.14], [9.24, 9.142, 18.858], [9.696, 3.572, 17.383], [2.033, 0.263, 18.933], [2.772, 5.994, 24.753], [6.272, 9.773, 26.139], [9.772, 8.522, 24.553], [9.864, 2.35, 20.964], [6.095, 3.292, 22.374], [6.615, 4.784, 21.27], [1.019, 1.861, 25.044], [8.022, 1.862, 25.042], [2.769, 9.769, 26.139], [8.025, 3.228, 26.519], [7.666, -0.344, 22.008], [6.671, 9.741, 16.795], [2.769, 4.522, 26.144], [6.274, 0.744, 24.75], [9.223, 0.712, 17.468], [4.522, 5.67, 26.57], [8.023, 8.476, 26.51], [2.833, 8.41, 22.4], [2.769, 8.521, 24.552], [4.322, 4.519, 22.237], [6.232, 7.717, 20.789], [10.253, 2.878, 13.907], [2.164, 5.58, 12.607], [1.057, 7.469, 22.871], [6.04, 1.772, 20.983], [3.398, 5.205, 13.986], [7.32, 10.22, 19.202], [2.584, 5.947, 15.247], [9.691, 7.907, 13.952], [4.364, 4.015, 15.149], [8.564, 2.323, 17.525], [5.777, -0.101, 18.221], [0.363, 8.985, 17.725], [2.954, 7.909, 11.857], [2.108, 9.592, 17.586], [8.664, 3.539, 13.026], [9.83, 0.062, 20.148], [4.684, 10.029, 19.579], [2.022, 0.002, 15.866], [1.05, 2.685, 19.071], [1.4, 2.048, 14.369], [8.041, 7.523, 18.0], [9.251, 5.256, 21.794], [3.959, 1.337, 14.556], [7.287, 6.319, 16.992], [3.645, 3.374, 18.487], [2.06, 3.801, 18.231], [8.345, 5.532, 15.971], [1.21, 4.584, 22.294], [4.401, 5.963, 19.24], [9.448, 2.036, 15.101], [1.8, 3.685, 16.586], [7.883, 2.422, 19.13], [8.918, 9.41, 13.161]]}, "run_times": ["melt and quench of 2 cells with the learned potential PET-MAD, 64 runs (178 atoms): 2,289 to 5,426 s each on 4 vCPUs (AMD EPYC, Intel Xeon).", "r²SCAN relaxation, 127 runs (178 atoms): 216 to 880 s each on 16 vCPUs (AMD EPYC, Intel Xeon).", "HSE06 single point, 4 runs (178 atoms): 954 to 1,669 s each on 16 vCPUs (AMD EPYC, Intel Xeon)."]}